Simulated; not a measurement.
{"formula": "MnNi3Zn2", "space_group": "P4/mmm", "property": "optical response and colour of a metal", "method": {"name": "r²SCAN", "program": "dft", "known_error": "In our tests on 21 metals, its reflectance near 633 nm missed the measured one by 4 percentage points in the median, but by 19 to 28 in copper, TiN and AuAl₂, and in an earlier test by 38 in VN."}, "notes": ["The spectrum is that of independent particles, without local fields or spin–orbit coupling. The free electrons' damping isn't calculated, but taken as 0.1 eV. The transitions between bands are smeared by 0.1 eV, and their lifetimes, which would smooth peaks and dips, are left out.", "A reflectance is a flat surface's at normal incidence, and the colour is that of its mirror reflection in daylight. They and ε are means over polarisations. The film is free-standing and has that mean ε, and the sunlight is AM1.5G. The sphere is far smaller than the wavelength, and a value for a range is a mean over photon energy. The dip is the lowest clear local minimum from 390 to 750 nm, and its place is only rough.", "These are the figures of the magnetic order that is given, and can change much with that order. The plasma energy and colour can be far off if the moments are false.", "The lowest plasmon is taken as the first energy at which ε₁ rises through zero with an ε₂ under 2, or under 5 if that zero is sharp. The strongest peak of energy loss can lie far higher. Over 8 eV ε₁ often grazes zero, so the plasmon can be many eV wide, and another zero could have counted. Its energy hasn't been tested against measurement.", "The remaining notes are on the crystal's structure and ground state.", "r²SCAN can give a metal moments that are too large, or that the real one lacks, and can choose the wrong order."], "structure": {"cell": {"a": 2.887, "c": 8.52}, "sites": [["Mn", "1a", 0, 0, 0], ["Ni", "1d", 0.5, 0.5, 0.5], ["Ni", "2h", 0.5, 0.5, 0.1686], ["Zn", "2g", 0, 0, 0.3354]], "relaxed_in": "r²SCAN", "starting_structure": "a calculated one from the Alexandria database"}, "values": {"unscreened_plasma_energy_of_free_electrons_eV": 5.84, "least_unscreened_plasma_energy_over_polarisations_eV": 5.7, "polarisation_of_plasmon_and_onset": "none, as they are those of the mean ε", "lowest_plasmon_eV": 14.22, "interband_onset_eV": null, "reflectance_percent": {"450 nm": 45, "550 nm": 52, "633 nm": 58, "650 nm": 59}, "permittivity_at_633_nm": {"ε1": -5.8, "ε2": 15}, "dip_in_reflectance": {"wavelength_nm": 400, "reflectance_percent": 40}, "interband_ε2": {"0.5 eV": 43, "0.75 eV": 26, "1 eV": 19, "1.25 eV": 17, "1.5 eV": 18, "2 eV": 14, "3 eV": 9.6, "5 eV": 7.4}, "plasmonic_quality_−ε1/ε2_at_633_nm": 0.38, "colour_CIELAB": {"L*": 78, "a*": 2, "b*": 8, "C*": 8}, "sunlight_absorbed_by_an_opaque_piece_percent": 39, "daylight_through_a_10_nm_film_percent": 32, "width_of_hyperbolic_range_eV": 0.0, "absorption_of_a_small_sphere_in_water_um2_per_um3": {"400 to 700 nm": 21, "700 to 1350 nm": 6.4}, "mean_interband_ε2_from_800_to_2500_nm": 23}, "ground_state": {"method": "r²SCAN", "program": "dft", "energy_above_hull_meV_per_atom": 19, "magnetic_order": "ferromagnetic"}, "notes_on_the_results": {"notes": ["The free electrons' plasma energy is 5.84 eV (5.9 across c and 5.7 along c). The mean ε₁ first rises through zero at 2.92 eV, but with an ε₂ of 9.8 that is too damped to count as a plasmon. The lowest zero that is sharp, or has little loss, is the plasmon at 14.22 eV.", "Up to 8 eV, the mean ε₂ of the transitions between bands has a local peak of 12 at 4.1 eV. It is already over 1 at 0.3 eV, the lowest energy that is looked at, so no onset is given. A clear window, in which it stays under 1 just above the plasmon, is looked for only where the plasmon lies under 5 eV.", "At 633 nm, depending on the polarisation, it reflects 59% across c and 57% along c, a contrast of 2 points.", "The absorption of a small sphere of it in water has no strong, clear peak between 0.5 and 5 eV, but rises to 72 μm² per μm³ by 5 eV. The sphere's plasmon needs ε₁ near −3.5 and a small ε₂.", "From 3.52 eV to 4.11 eV, ε₁ is negative for one polarisation and positive for another, and that is the widest of several such stretches. But to count as hyperbolic it has to be larger in size than ε₂ in both, and no such range is 0.05 eV wide. Within that stretch it comes nearest at 4.01 eV, where ε is 1.9 + 13i across c and −1.5 + 11i along c."]}, "run_times": {"this_property": ["r²SCAN single point with independent-particle optics (6 atoms, 1,152 k-points, 96 bands, k·p interpolation between the k-points, spin-polarised): 2.3 min on 4 vCPUs (AMD EPYC)."]}}